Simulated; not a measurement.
{"formula": "La2Mg2Ru", "space_group": "I4/mmm", "property": "optical response and colour of a metal", "method": {"name": "r²SCAN", "program": "dft", "known_error": "In our tests on 21 metals, its reflectance near 633 nm missed the measured one by 4 percentage points in the median, but by 19 to 28 in copper, TiN and AuAl₂, and in an earlier test by 38 in VN."}, "notes": ["The spectrum is that of independent particles, without local fields or spin–orbit coupling. The free electrons' damping isn't calculated, but taken as 0.1 eV. The transitions between bands are smeared by 0.1 eV, and their lifetimes, which would smooth peaks and dips, are left out.", "A reflectance is a flat surface's at normal incidence, and the colour is that of its mirror reflection in daylight. They and ε are means over polarisations. The film is free-standing and has that mean ε, and the sunlight is AM1.5G. The sphere is far smaller than the wavelength, and a value for a range is a mean over photon energy.", "r²SCAN misplaces the f levels of La, so the transitions from or to them are unreliable.", "The lowest plasmon is taken as the first energy at which ε₁ rises through zero with an ε₂ under 2, or under 5 if that zero is sharp. The strongest peak of energy loss can lie far higher. Over 8 eV ε₁ often grazes zero, so the plasmon can be many eV wide, and another zero could have counted. Its energy hasn't been tested against measurement."], "structure": {"cell": {"a": 3.535, "c": 21.11}, "sites": [["La", "4e", 0, 0, 0.4173], ["Mg", "4e", 0, 0, 0.2088], ["Ru", "2a", 0, 0, 0]], "relaxed_in": "r²SCAN", "starting_structure": "a guess, made by putting other elements into another crystal's structure, and relaxing or resizing it with learned potentials"}, "values": {"unscreened_plasma_energy_of_free_electrons_eV": 4.37, "least_unscreened_plasma_energy_over_polarisations_eV": 3.13, "polarisation_of_plasmon_and_onset": "across c", "lowest_plasmon_eV": 10.92, "interband_onset_eV": null, "reflectance_percent": {"450 nm": 58, "550 nm": 61, "633 nm": 61, "650 nm": 62}, "permittivity_at_633_nm": {"ε1": -6.7, "ε2": 22}, "interband_ε2": {"0.5 eV": 65, "0.75 eV": 48, "1 eV": 38, "1.25 eV": 28, "1.5 eV": 27, "2 eV": 21, "3 eV": 11, "5 eV": 4.4}, "plasmonic_quality_−ε1/ε2_at_633_nm": 0.3, "colour_CIELAB": {"L*": 82, "a*": -1, "b*": 3, "C*": 3}, "sunlight_absorbed_by_an_opaque_piece_percent": 36, "daylight_through_a_10_nm_film_percent": 22, "width_of_hyperbolic_range_eV": 0.0, "absorption_of_a_small_sphere_in_water_um2_per_um3": {"400 to 700 nm": 17, "700 to 1350 nm": 4.3}, "mean_interband_ε2_from_800_to_2500_nm": 39}, "ground_state": {"method": "r²SCAN", "program": "dft", "energy_above_hull_meV_per_atom": 96, "magnetic_order": "none"}, "notes_on_the_results": {"notes": ["The free electrons' plasma energy is 4.37 eV (4.9 across c and 3.1 along c). The plasmon is given for light polarised across c, where the crystal conducts best. With the transitions between bands, the lowest plasmon lies at 10.92 eV, where that polarisation's ε₁ rises through zero and ε₂, with the free electrons' part, is 0.40.", "For light polarised across c, the ε₂ of the transitions between bands is already over 1 at 0.3 eV, the lowest energy that is looked at, so no onset is given. A clear window, in which it stays under 1 just above the plasmon, is looked for only where the plasmon lies under 5 eV.", "At 633 nm, depending on the polarisation, it reflects 59% across c and 65% along c, a contrast of 6 points.", "The absorption of a small sphere of it in water has no strong, clear peak between 0.5 and 5 eV, but rises to 119 μm² per μm³ by 5 eV. The sphere's plasmon needs ε₁ near −3.5 and a small ε₂.", "From 0.46 eV to 1.71 eV, ε₁ is negative for one polarisation and positive for another. But to count as hyperbolic it has to be larger in size than ε₂ in both, and no such range is 0.05 eV wide. Within that stretch it comes nearest at 0.72 eV, where ε is −42 + 66i across c and 20 + 35i along c."]}, "run_times": {"this_property": ["r²SCAN single point with independent-particle optics (5 atoms, 576 k-points, 96 bands, k·p interpolation between the k-points): 85 s on 4 vCPUs (Intel Xeon)."]}}